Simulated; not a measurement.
{"formula": "Mg5Zr", "space_group": "P-1", "property": "optical response and colour of a metal", "method": {"name": "r²SCAN", "program": "dft", "known_error": "In our tests on 21 metals, its reflectance near 633 nm missed the measured one by 4 percentage points in the median, but by 19 to 28 in copper, TiN and AuAl₂, and in an earlier test by 38 in VN."}, "notes": ["The spectrum is that of independent particles, without local fields or spin–orbit coupling. The free electrons' damping isn't calculated, but taken as 0.1 eV. The transitions between bands are smeared by 0.1 eV, and their lifetimes, which would smooth peaks and dips, are left out.", "A reflectance is a flat surface's at normal incidence, and the colour is that of its mirror reflection in daylight. They and ε are means over polarisations. The film is free-standing and has that mean ε, and the sunlight is AM1.5G. The sphere is far smaller than the wavelength, and a value for a range is a mean over photon energy. The dip is the lowest clear local minimum from 390 to 750 nm, and its place is only rough.", "The lowest plasmon is taken as the first energy at which ε₁ rises through zero with an ε₂ under 2, or under 5 if that zero is sharp. The strongest peak of energy loss can lie far higher. Over 8 eV ε₁ often grazes zero, so the plasmon can be many eV wide, and another zero could have counted. Its energy hasn't been tested against measurement."], "caution": "The crystal's structure or ground state is in some doubt; see the notes after the results.", "values": {"unscreened_plasma_energy_of_free_electrons_eV": 4.33, "least_unscreened_plasma_energy_over_polarisations_eV": 3.69, "polarisation_of_plasmon_and_onset": "in the direction in which the crystal conducts best", "lowest_plasmon_eV": 12.31, "interband_onset_eV": null, "reflectance_percent": {"450 nm": 66, "550 nm": 63, "633 nm": 64, "650 nm": 64}, "permittivity_at_633_nm": {"ε1": -9.3, "ε2": 23}, "dip_in_reflectance": {"wavelength_nm": 560, "reflectance_percent": 63}, "interband_ε2": {"0.5 eV": 80, "0.75 eV": 63, "1 eV": 46, "1.25 eV": 38, "1.5 eV": 27, "2 eV": 22, "3 eV": 13, "5 eV": 2.6}, "plasmonic_quality_−ε1/ε2_at_633_nm": 0.41, "colour_CIELAB": {"L*": 84, "a*": 0, "b*": -3, "C*": 3}, "sunlight_absorbed_by_an_opaque_piece_percent": 32, "daylight_through_a_10_nm_film_percent": 19, "width_of_hyperbolic_range_eV": 0.0, "absorption_of_a_small_sphere_in_water_um2_per_um3": {"400 to 700 nm": 12, "700 to 1350 nm": 4.2}, "mean_interband_ε2_from_800_to_2500_nm": 49}, "structure": {"cell": {"a": 2.988, "b": 6.13, "c": 7.698, "alpha": 77.6, "beta": 81.03, "gamma": 78.03}, "sites": [["Mg", "1a", 0, 0, 0], ["Mg", "2i", 0.0947, 0.1711, 0.3298], ["Mg", "2i", 0.2982, 0.3255, 0.6681], ["Zr", "1e", 0.5, 0.5, 0]], "relaxed_in": "r²SCAN", "starting_structure": "a calculated one from the Alexandria database"}, "ground_state": {"method": "r²SCAN", "program": "dft", "energy_above_hull_meV_per_atom": 43, "magnetic_order": "none"}, "notes_on_the_results": {"notes": ["The free electrons' plasma energy is 4.33 eV (5.0 at 7° from a, 4.2 at 20° from b and 3.7 at 13° from c). The plasmon is given for light polarised in the direction in which the crystal conducts best. With the transitions between bands, the lowest plasmon lies at 12.31 eV, where that polarisation's ε₁ rises through zero and ε₂, with the free electrons' part, is 0.14.", "For light polarised in the direction in which the crystal conducts best, the ε₂ of the transitions between bands is already over 1 at 0.3 eV, the lowest energy that is looked at, so no onset is given. A clear window, in which it stays under 1 just above the plasmon, is looked for only where the plasmon lies under 5 eV.", "At 633 nm, by axis, ε is −16 + 22i at 4° from a, −8.7 + 27i at 19° from c and −3.0 + 19i at 30° from b. Depending on the polarisation, the reflectance runs from 56 to 71%, a contrast of 15 points.", "The absorption of a small sphere of it in water has no strong, clear peak between 0.5 and 5 eV, but rises to 153 μm² per μm³ by 5 eV. The sphere's plasmon needs ε₁ near −3.5 and a small ε₂.", "The remaining notes are on the crystal's structure and ground state.", "Another structure of this formula, one from Alexandria in space group P4/mmm, lies 25 meV per atom below the crystal."]}, "run_times": {"this_property": ["r²SCAN single point with independent-particle optics (6 atoms, 504 k-points, 252-point k-mesh for the optics, 77 bands, k·p interpolation between the k-points): 46 s on 16 vCPUs (Intel Xeon)."]}}